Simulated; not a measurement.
{"formula": "Ca2SiS8O28", "space_group": "P2_1/c", "property": "refractive index and optical absorption", "method": {"name": "r²SCAN by independent particles, moved to HSE06's gap, without excitons, local fields, phonons or spin–orbit coupling", "program": "dft", "known_error": "In our tests on 54 crystals with direct gaps over 1.2 eV, it missed the refractive index measured below the gap by 3% on average, while Abbe numbers were about a quarter too high, and absorption near the edge was often only half the measured."}, "notes": ["The onsets share the error of HSE06's gap. In our tests on 19 crystals other than halides to which it gave over 6 eV, HSE06 missed the measured gap, mostly an edge of absorption, by 0.65 eV on average, and was usually too narrow.", "The remaining notes are on the crystal's structure and ground state.", "The gap in r²SCAN is typically 20 to 30% too narrow, by our tests."], "structure": {"cell": {"a": 6.843, "b": 12.55, "c": 13.236, "beta": 114.05}, "sites": [["Ca", "4e", 0.3667, 0.1294, 0.6597], ["Si", "2a", 0, 0, 0], ["S", "4e", 0.1382, 0.7195, 0.5968], ["S", "4e", 0.1766, 0.525, 0.8938], ["S", "4e", 0.2584, 0.0902, 0.2254], ["S", "4e", 0.2799, 0.1522, 0.94], ["O", "4e", 0.0495, 0.0452, 0.6579], ["O", "4e", 0.0415, 0.189, 0.8561], ["O", "4e", 0.0633, 0.6903, 0.0268], ["O", "4e", 0.0762, 0.0258, 0.1421], ["O", "4e", 0.142, 0.6221, 0.531], ["O", "4e", 0.1998, 0.0899, 0.3277], ["O", "4e", 0.2358, 0.0606, 1.0021], ["O", "4e", 0.2592, 0.0143, 0.5051], ["O", "4e", 0.2421, 0.1998, 0.1929], ["O", "4e", 0.3071, 0.6019, 0.8695], ["O", "4e", 0.3289, 0.7281, 0.6953], ["O", "4e", 0.3731, 0.1167, 0.8678], ["O", "4e", 0.3798, 0.2376, 0.0146], ["O", "4e", 0.4593, 0.0376, 0.2515]], "relaxed_in": "r²SCAN", "starting_structure": "a guess, made by putting other elements into another crystal's structure, and relaxing or resizing it with learned potentials"}, "values": {"refractive_index_at_long_wavelengths": 1.58, "electronic_permittivity": 2.51, "refractive_index_at_589_nm": 1.6, "birefringence_at_long_wavelengths": 0.004, "birefringence_at_589_nm": 0.004, "abbe_number": 77, "onset_of_direct_absorption_at_1_per_μm_eV": 8.45, "onset_above_band_gap_eV": 1.16, "onset_of_direct_absorption_at_10_per_μm_eV": 8.8, "direct_absorption_at_589_nm_per_μm": 0, "efficiency_of_an_ideal_solar_cell_0.5_μm_thick_by_direct_absorption_percent": 0.0}, "ground_state": {"method": "r²SCAN", "program": "dft", "energy_above_hull_meV_per_atom": 0, "magnetic_order": "none"}, "notes_on_the_results": {"notes": ["Every transition is moved up by 1.26 eV, which makes the least direct gap 7.29 eV, as in HSE06. That is also its band gap.", "The transition across r²SCAN's least direct gap, at Γ, is forbidden or nearly so: its Kane energy 2|p|²/m is under 0.01 eV. The first transition at that point whose mean Kane energy is 1 eV or more lies 1.83 eV higher.", "Direct absorption that is under 1 per μm, but can still matter in a thick piece, begins at the least direct gap of 7.29 eV.", "Some polarisation reaches 1 per μm at 8.36 eV, and at 8.48 eV all of them do, a spread of 0.13 eV. The first polarisation lies along b and the last at 19° from c, 90° apart. In between, the strongest absorption falls back to 0.93 per μm, at 8.42 eV.", "Up to 14 eV, the mean ε₂, smoothed by 0.1 eV, has peaks of 3.2 at 10.3 eV and 2.9 at 11.0 eV."]}, "run_times": {"this_property": ["HSE06 single point with band energies (78 atoms, 6 k-points, bands at 6 k-points): 2.1 min on 32 vCPUs (Intel Xeon).", "r²SCAN single point with independent-particle optics (78 atoms, 20 k-points, 500 bands, k·p interpolation between the k-points): 64 s on 16 vCPUs (AMD EPYC).", "r²SCAN single point with independent-particle optics (78 atoms, 20 k-points, 1 k-point for the optics, 175 empty bands): 37 s on 16 vCPUs (AMD EPYC).", "Together these used 94 vCPU-minutes."]}}